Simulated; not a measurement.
{"material": "amorphous Si₀.₇Ga₀.₃O₁.₁₃N₀.₄₈ on GaN", "family": "amorphous insulators on GaN and silicon carbide", "design": {"channel": "GaN", "host": "Si", "guest": "Ga", "share": 0.3, "nitrogen": 0.3}, "what": "one periodic stack of amorphous Si₀.₇Ga₀.₃O₁.₁₃N₀.₄₈ and GaN(0001), with two interfaces", "formula": "Ga135H18N147O61Si35", "method": "Quenched from the melt with the learned potential PET-MAD, and partly relaxed in r²SCAN with the channel's inner planes held. The barriers use this stack's line-up, HSE06 edges for the channel, and dielectric-dependent PBE0 edges for the vibrating glass. The channel is two mirrored halves, whose backs are capped with hydrogen and face each other across a gap.", "check_against_measurements": {"summary": "Barriers for holes were compared with 18 photoemission values from three groups, mostly of simple oxides on GaN. A change of insulator within one group's values was 0.63 eV off, against 1.03 eV for predicting no change, but among the metal oxides alone it was hardly better than predicting no change. Barriers for electrons failed the same check (1.6 eV off, no better than no change), and oxynitrides, the interface's own dipole and the other properties are unchecked.", "properties": {"barrier for holes": {"bar": "missed, with an error in a change of 0.63 eV, where 0.5 was allowed and predicting no change gives 1.03", "least_change_taken_as_resolved": "0.65 eV"}}, "failed": {"barrier for electrons": "an error in a change of 1.63 eV, against a bar of 0.50 and 1.60 for predicting no change"}}, "known_limit": "Against 12 measured cases on GaN and SiC, ten of this method's conduction edges were within about 0.8 eV, as often high as low. MgO's was about 3 eV too low, and that of an oxide of Al and Ti 1.5 eV too high. So a change in the barrier for electrons between insulators was no better than predicting none.", "caveats": ["By our own rule, a cell is partly crystallised if its cations' strongest Bragg peak is over half a perfect crystal's. Glassy ones have 0.15 to 0.4 of it, and some lie between.", "The hybrid's gaps of these glasses can miss those of real films by about 2 eV either way. Silica's is 9.9 eV against a measured 8.9 (Afanas'ev and Stesmans, 2000), and MgO's barriers on GaN are 2.3 eV for holes and 0.1 for electrons, against a measured 1.2 and 2.8 (Supardan and colleagues, 2019)."], "against_photoemission": "This very pair wasn't compared. In the check's SiO₂ on GaN, the barrier for holes is within 0.1 eV of the median of 2 series of measurements (whose values span 1.2 eV). Nitrogen moves the valence edge, and this design may miss by another amount.", "quench_ps": 13.8, "partly_crystallised": false, "strongest_bragg_peak_of_the_cations": 0.278, "barriers_ev": {"electrons": 2.332, "holes": 0.504}, "r2scan_gap_at_one_k_point_ev": 1.541, "largest_force_left_ev_angstrom": 0.043, "structure_from_learned_potential": {"lattice_angstrom": [[9.567, 5.524, 0.0], [-9.567, 5.524, 0.0], [0.0, 0.0, 48.145]], "sites_fractional": [["Ga", 0.9864, 0.4959, 0.5847], ["Ga", 0.157, 0.8352, 0.5837], ["Ga", 0.9975, 0.006, 0.5832], ["Ga", 0.1716, 0.3408, 0.5808], ["Ga", 0.325, 0.6712, 0.5825], ["Ga", 0.3221, 0.1673, 0.5839], ["Ga", 0.5011, 0.5142, 0.5818], ["Ga", 0.6733, 0.8428, 0.5857], ["Ga", 0.4991, 0.0041, 0.5758], ["Ga", 0.6622, 0.3364, 0.5843], ["Ga", 0.8311, 0.6689, 0.5816], ["Ga", 0.8327, 0.1713, 0.5836], ["N", 0.1549, 0.667, 0.5708], ["N", 0.3289, 0.9998, 0.5695], ["N", 0.1634, 0.1701, 0.5683], ["N", 0.3365, 0.511, 0.5679], ["N", 0.5002, 0.8359, 0.5709], ["N", 0.4939, 0.3387, 0.5718], ["N", 0.6664, 0.6757, 0.5695], ["N", 0.8316, 0.0059, 0.5695], ["N", 0.6664, 0.17, 0.5686], ["N", 0.826, 0.4971, 0.5686], ["N", 0.9965, 0.839, 0.5687], ["N", 0.9985, 0.3373, 0.5696], ["Ga", 0.1639, 0.6661, 0.5296], ["Ga", 0.3308, 0.9996, 0.5283], ["Ga", 0.1658, 0.1666, 0.5285], ["Ga", 0.3339, 0.501, 0.5281], ["Ga", 0.5008, 0.8317, 0.5288], ["Ga", 0.4994, 0.334, 0.5298], ["Ga", 0.667, 0.6682, 0.5289], ["Ga", 0.8334, 0.0007, 0.5292], ["Ga", 0.6691, 0.1689, 0.528], ["Ga", 0.8329, 0.4993, 0.5288], ["Ga", 0.9995, 0.8343, 0.5287], ["Ga", 0.9996, 0.3341, 0.5292], ["N", 0.0, 0.5, 0.5155], ["N", 0.1667, 0.8333, 0.5155], ["N", 0.0, 0.0, 0.5155], ["N", 0.1667, 0.3333, 0.5155], ["N", 0.3333, 0.6667, 0.5155], ["N", 0.3333, 0.1667, 0.5155], ["N", 0.5, 0.5, 0.5155], ["N", 0.6667, 0.8333, 0.5155], ["N", 0.5, 0.0, 0.5155], ["N", 0.6667, 0.3333, 0.5155], ["N", 0.8333, 0.6667, 0.5155], ["N", 0.8333, 0.1667, 0.5155], ["Ga", 0.0, 0.5, 0.4749], ["Ga", 0.1667, 0.8333, 0.4749], ["Ga", 0.0, 0.0, 0.4749], ["Ga", 0.1667, 0.3333, 0.4749], ["Ga", 0.3333, 0.6667, 0.4749], ["Ga", 0.3333, 0.1667, 0.4749], ["Ga", 0.5, 0.5, 0.4749], ["Ga", 0.6667, 0.8333, 0.4749], ["Ga", 0.5, 0.0, 0.4749], ["Ga", 0.6667, 0.3333, 0.4749], ["Ga", 0.8333, 0.6667, 0.4749], ["Ga", 0.8333, 0.1667, 0.4749], ["N", 0.1667, 0.6667, 0.4616], ["N", 0.3333, 1.0, 0.4616], ["N", 0.1667, 0.1667, 0.4616], ["N", 0.3333, 0.5, 0.4616], ["N", 0.5, 0.8333, 0.4616], ["N", 0.5, 0.3333, 0.4616], ["N", 0.6667, 0.6667, 0.4616], ["N", 0.8333, 1.0, 0.4616], ["N", 0.6667, 0.1667, 0.4616], ["N", 0.8333, 0.5, 0.4616], ["N", 0.0, 0.8333, 0.4616], ["N", 1.0, 0.3333, 0.4616], ["Ga", 0.1667, 0.6667, 0.4209], ["Ga", 0.3333, 1.0, 0.4209], ["Ga", 0.1667, 0.1667, 0.4209], ["Ga", 0.3333, 0.5, 0.4209], ["Ga", 0.5, 0.8333, 0.4209], ["Ga", 0.5, 0.3333, 0.4209], ["Ga", 0.6667, 0.6667, 0.4209], ["Ga", 0.8333, 1.0, 0.4209], ["Ga", 0.6667, 0.1667, 0.4209], ["Ga", 0.8333, 0.5, 0.4209], ["Ga", 0.0, 0.8333, 0.4209], ["Ga", 1.0, 0.3333, 0.4209], ["N", 0.0, 0.5, 0.4076], ["N", 0.1667, 0.8333, 0.4076], ["N", 0.0, 0.0, 0.4076], ["N", 0.1667, 0.3333, 0.4076], ["N", 0.3333, 0.6667, 0.4076], ["N", 0.3333, 0.1667, 0.4076], ["N", 0.5, 0.5, 0.4076], ["N", 0.6667, 0.8333, 0.4076], ["N", 0.5, 0.0, 0.4076], ["N", 0.6667, 0.3333, 0.4076], ["N", 0.8333, 0.6667, 0.4076], ["N", 0.8333, 0.1667, 0.4076], ["Ga", 0.0, 0.5, 0.367], ["Ga", 0.1667, 0.8333, 0.367], ["Ga", 0.0, 0.0, 0.367], ["Ga", 0.1667, 0.3333, 0.367], ["Ga", 0.3333, 0.6667, 0.367], ["Ga", 0.3333, 0.1667, 0.367], ["Ga", 0.5, 0.5, 0.367], ["Ga", 0.6667, 0.8333, 0.367], ["Ga", 0.5, 0.0, 0.367], ["Ga", 0.6667, 0.3333, 0.367], ["Ga", 0.8333, 0.6667, 0.367], ["Ga", 0.8333, 0.1667, 0.367], ["N", 0.1667, 0.6667, 0.3537], ["N", 0.3333, 1.0, 0.3537], ["N", 0.1667, 0.1667, 0.3537], ["N", 0.3333, 0.5, 0.3537], ["N", 0.5, 0.8333, 0.3537], ["N", 0.5, 0.3333, 0.3537], ["N", 0.6667, 0.6667, 0.3537], ["N", 0.8333, 1.0, 0.3537], ["N", 0.6667, 0.1667, 0.3537], ["N", 0.8333, 0.5, 0.3537], ["N", 0.0, 0.8333, 0.3537], ["N", 1.0, 0.3333, 0.3537], ["H", 0.3333, 1.0, 0.3325], ["H", 0.1667, 0.1667, 0.3325], ["H", 0.3333, 0.5, 0.3325], ["H", 0.5, 0.8333, 0.3325], ["H", 0.6667, 0.6667, 0.3325], ["H", 0.6667, 0.1667, 0.3325], ["H", 0.8333, 0.5, 0.3325], ["H", 0.0, 0.8333, 0.3325], ["H", 1.0, 0.3333, 0.3325], ["Ga", 0.0003, 0.4961, 0.9994], ["Ga", 0.1752, 0.8327, 0.9978], ["Ga", 0.0065, 0.0041, 0.9983], ["Ga", 0.1696, 0.3335, 0.9985], ["Ga", 0.3406, 0.6673, 0.0007], ["Ga", 0.332, 0.1727, 0.9995], ["Ga", 0.5064, 0.5042, 0.0023], ["Ga", 0.6664, 0.8326, 0.0073], ["Ga", 0.5063, 0.0126, 0.9998], ["Ga", 0.6577, 0.3206, 0.0004], ["Ga", 0.8392, 0.6746, 0.9978], ["Ga", 0.8321, 0.1638, 0.0004], ["N", 0.168, 0.6642, 0.012], ["N", 0.3329, 0.0019, 0.012], ["N", 0.166, 0.1699, 0.014], ["N", 0.3342, 0.4989, 0.013], ["N", 0.5007, 0.8334, 0.0151], ["N", 0.5011, 0.3366, 0.0143], ["N", 0.6765, 0.6709, 0.0149], ["N", 0.8369, 0.9984, 0.0129], ["N", 0.6721, 0.1658, 0.0156], ["N", 0.8306, 0.4982, 0.0094], ["N", 0.0097, 0.8364, 0.0115], ["N", 0.0028, 0.3333, 0.013], ["Ga", 0.1667, 0.6668, 0.0535], ["Ga", 0.3329, 0.0002, 0.0532], ["Ga", 0.167, 0.1675, 0.0539], ["Ga", 0.3324, 0.4991, 0.0539], ["Ga", 0.4988, 0.8335, 0.0551], ["Ga", 0.4997, 0.333, 0.0543], ["Ga", 0.6683, 0.6661, 0.0552], ["Ga", 0.8359, 0.0017, 0.0544], ["Ga", 0.6672, 0.1661, 0.0549], ["Ga", 0.8326, 0.4996, 0.0528], ["Ga", 0.002, 0.8344, 0.0529], ["Ga", 0.0011, 0.3335, 0.0536], ["N", 0.0, 0.5, 0.0672], ["N", 0.1667, 0.8333, 0.0672], ["N", 0.0, 0.0, 0.0672], ["N", 0.1667, 0.3333, 0.0672], ["N", 0.3333, 0.6667, 0.0672], ["N", 0.3333, 0.1667, 0.0672], ["N", 0.5, 0.5, 0.0672], ["N", 0.6667, 0.8333, 0.0672], ["N", 0.5, 0.0, 0.0672], ["N", 0.6667, 0.3333, 0.0672], ["N", 0.8333, 0.6667, 0.0672], ["N", 0.8333, 0.1667, 0.0672], ["Ga", 0.0, 0.5, 0.1079], ["Ga", 0.1667, 0.8333, 0.1079], ["Ga", 0.0, 0.0, 0.1079], ["Ga", 0.1667, 0.3333, 0.1079], ["Ga", 0.3333, 0.6667, 0.1079], ["Ga", 0.3333, 0.1667, 0.1079], ["Ga", 0.5, 0.5, 0.1079], ["Ga", 0.6667, 0.8333, 0.1079], ["Ga", 0.5, 0.0, 0.1079], ["Ga", 0.6667, 0.3333, 0.1079], ["Ga", 0.8333, 0.6667, 0.1079], ["Ga", 0.8333, 0.1667, 0.1079], ["N", 0.1667, 0.6667, 0.1212], ["N", 0.3333, 1.0, 0.1212], ["N", 0.1667, 0.1667, 0.1212], ["N", 0.3333, 0.5, 0.1212], ["N", 0.5, 0.8333, 0.1212], ["N", 0.5, 0.3333, 0.1212], ["N", 0.6667, 0.6667, 0.1212], ["N", 0.8333, 1.0, 0.1212], ["N", 0.6667, 0.1667, 0.1212], ["N", 0.8333, 0.5, 0.1212], ["N", 0.0, 0.8333, 0.1212], ["N", 1.0, 0.3333, 0.1212], ["Ga", 0.1667, 0.6667, 0.1618], ["Ga", 0.3333, 1.0, 0.1618], ["Ga", 0.1667, 0.1667, 0.1618], ["Ga", 0.3333, 0.5, 0.1618], ["Ga", 0.5, 0.8333, 0.1618], ["Ga", 0.5, 0.3333, 0.1618], ["Ga", 0.6667, 0.6667, 0.1618], ["Ga", 0.8333, 1.0, 0.1618], ["Ga", 0.6667, 0.1667, 0.1618], ["Ga", 0.8333, 0.5, 0.1618], ["Ga", 0.0, 0.8333, 0.1618], ["Ga", 1.0, 0.3333, 0.1618], ["N", 0.0, 0.5, 0.1751], ["N", 0.1667, 0.8333, 0.1751], ["N", 0.0, 0.0, 0.1751], ["N", 0.1667, 0.3333, 0.1751], ["N", 0.3333, 0.6667, 0.1751], ["N", 0.3333, 0.1667, 0.1751], ["N", 0.5, 0.5, 0.1751], ["N", 0.6667, 0.8333, 0.1751], ["N", 0.5, 0.0, 0.1751], ["N", 0.6667, 0.3333, 0.1751], ["N", 0.8333, 0.6667, 0.1751], ["N", 0.8333, 0.1667, 0.1751], ["Ga", 0.0, 0.5, 0.2158], ["Ga", 0.1667, 0.8333, 0.2158], ["Ga", 0.0, 0.0, 0.2158], ["Ga", 0.1667, 0.3333, 0.2158], ["Ga", 0.3333, 0.6667, 0.2158], ["Ga", 0.3333, 0.1667, 0.2158], ["Ga", 0.5, 0.5, 0.2158], ["Ga", 0.6667, 0.8333, 0.2158], ["Ga", 0.5, 0.0, 0.2158], ["Ga", 0.6667, 0.3333, 0.2158], ["Ga", 0.8333, 0.6667, 0.2158], ["Ga", 0.8333, 0.1667, 0.2158], ["N", 0.1667, 0.6667, 0.2291], ["N", 0.3333, 1.0, 0.2291], ["N", 0.1667, 0.1667, 0.2291], ["N", 0.3333, 0.5, 0.2291], ["N", 0.5, 0.8333, 0.2291], ["N", 0.5, 0.3333, 0.2291], ["N", 0.6667, 0.6667, 0.2291], ["N", 0.8333, 1.0, 0.2291], ["N", 0.6667, 0.1667, 0.2291], ["N", 0.8333, 0.5, 0.2291], ["N", 0.0, 0.8333, 0.2291], ["N", 1.0, 0.3333, 0.2291], ["H", 0.3333, 1.0, 0.2503], ["H", 0.1667, 0.1667, 0.2503], ["H", 0.3333, 0.5, 0.2503], ["H", 0.5, 0.8333, 0.2503], ["H", 0.6667, 0.6667, 0.2503], ["H", 0.6667, 0.1667, 0.2503], ["H", 0.8333, 0.5, 0.2503], ["H", 0.0, 0.8333, 0.2503], ["H", 1.0, 0.3333, 0.2503], ["O", 0.4951, 0.0478, 0.8715], ["N", 0.7687, 0.3108, 0.6749], ["N", 0.1601, 0.5195, 0.8182], ["O", 0.8854, 0.0468, 0.6708], ["Si", 0.13, 0.5348, 0.783], ["O", 0.5473, 0.874, 0.777], ["Si", 0.7888, 0.3051, 0.6388], ["Si", 0.1698, 0.6609, 0.7073], ["N", 0.4268, 0.1378, 0.9169], ["Si", 0.8605, 0.0246, 0.6368], ["Si", 0.4732, 0.4976, 0.7397], ["O", 0.1321, 0.2118, 0.6992], ["Ga", 0.8669, 0.9647, 0.8348], ["N", 0.2935, 0.1182, 0.6219], ["N", 0.3638, 0.3976, 0.8206], ["N", 0.0029, 0.0199, 0.6228], ["N", 0.575, 0.4235, 0.7467], ["N", 0.364, 0.7733, 0.8617], ["O", 0.2141, 0.7989, 0.9573], ["N", 0.2033, 0.3763, 0.6187], ["O", 0.6979, 0.63, 0.9197], ["O", 0.2179, 0.9722, 0.8805], ["N", 0.2212, 0.5997, 0.9135], ["O", 0.0399, 0.6195, 0.7843], ["Ga", 0.8566, 0.5706, 0.799], ["O", 0.8716, 0.0068, 0.8742], ["O", 0.4194, 0.8859, 0.9171], ["Ga", 0.2934, 0.5117, 0.9357], ["O", 0.7577, 0.5969, 0.7088], ["Si", 0.078, 0.8401, 0.6889], ["Si", 0.747, 0.5051, 0.7355], ["Si", 0.5047, 0.0481, 0.9045], ["O", 0.6282, 0.7702, 0.8797], ["Ga", 0.9344, 0.2129, 0.7536], ["O", 0.8594, 0.6243, 0.7579], ["O", 0.8691, 0.7329, 0.9613], ["N", 0.6422, 0.2784, 0.6217], ["O", 0.7491, 0.9627, 0.9231], ["O", 0.3266, 0.0112, 0.8232], ["N", 0.0313, 0.9693, 0.8389], ["N", 0.7099, 0.8708, 0.6256], ["O", 0.0521, 0.3886, 0.7674], ["Si", 0.6666, 0.0074, 0.7961], ["Si", 0.1216, 0.9965, 0.7464], ["O", 0.2009, 0.797, 0.6895], ["O", 0.3051, 0.661, 0.6205], ["Si", 0.8629, 0.7153, 0.9282], ["O", 0.5212, 0.7535, 0.6676], ["O", 0.7267, 0.6169, 0.8057], ["O", 0.9611, 0.6579, 0.9176], ["O", 0.3148, 0.5241, 0.8647], ["Ga", 0.0943, 0.6334, 0.9324], ["Si", 0.6241, 0.5419, 0.6886], ["Ga", 0.5365, 0.8171, 0.8459], ["O", 0.5623, 0.3755, 0.6828], ["N", 0.4589, 0.6652, 0.8163], ["O", 0.9374, 0.2582, 0.9168], ["N", 0.427, 0.4907, 0.9169], ["Si", 0.6108, 0.7237, 0.6439], ["Si", 0.9816, 0.1906, 0.6891], ["N", 0.0396, 0.857, 0.7238], ["N", 0.9058, 0.2303, 0.7161], ["O", 0.5246, 0.2771, 0.8268], ["N", 0.276, 0.1282, 0.7336], ["Si", 0.4737, 0.1341, 0.8087], ["Si", 0.5612, 0.518, 0.9374], ["Ga", 0.4667, 0.2172, 0.7434], ["Ga", 0.5444, 0.5481, 0.8062], ["Ga", 0.049, 0.9963, 0.8792], ["O", 0.1132, 0.8363, 0.6222], ["O", 0.9013, 0.5063, 0.8294], ["O", 0.5637, 0.492, 0.8581], ["Ga", 0.5042, 0.5689, 0.8836], ["O", 0.3048, 0.3854, 0.7408], ["N", 0.9443, 0.462, 0.6261], ["N", 0.1632, 0.1319, 0.9101], ["O", 0.662, 0.1358, 0.9163], ["N", 0.8498, 0.1794, 0.6248], ["Ga", 0.3186, 0.9139, 0.8565], ["O", 0.502, 0.9426, 0.9658], ["O", 0.4849, 0.1148, 0.6692], ["O", 0.8114, 0.6366, 0.6179], ["N", 0.6976, 0.9363, 0.8251], ["O", 0.092, 0.5694, 0.8679], ["N", 0.5044, 0.5693, 0.7072], ["Ga", 0.0385, 0.3489, 0.6331], ["Si", 0.7717, 0.8881, 0.8964], ["Si", 0.2036, 0.2285, 0.7291], ["O", 0.1286, 0.6844, 0.7383], ["O", 0.3146, 0.6566, 0.7083], ["O", 0.3538, 0.2405, 0.8692], ["Si", 0.7882, 0.1246, 0.9296], ["O", 0.5056, 0.6109, 0.7661], ["O", 0.1336, 0.9791, 0.6691], ["Si", 0.3751, 0.8261, 0.9485], ["O", 0.8065, 0.1015, 0.7789], ["O", 0.0355, 0.5186, 0.6969], ["N", 0.8442, 0.1864, 0.9625], ["O", 0.4929, 0.5893, 0.6219], ["Si", 0.2499, 0.6251, 0.8789], ["O", 0.5931, 0.0903, 0.8092], ["O", 0.0321, 0.0472, 0.9613], ["O", 0.5391, 0.5696, 0.967], ["O", 0.0157, 0.4767, 0.9585], ["O", 0.0178, 0.3214, 0.6697], ["O", 0.6689, 0.6379, 0.6613], ["N", 0.1559, 0.3321, 0.9553], ["Si", 0.5966, 0.244, 0.6875], ["Si", 0.307, 0.5147, 0.8292], ["Si", 0.4125, 0.6268, 0.688], ["N", 0.093, 0.8883, 0.7748], ["Si", 0.1652, 0.1696, 0.9448], ["O", 0.5512, 0.1954, 0.9717], ["Ga", 0.9525, 0.6463, 0.6379], ["O", 0.5745, 0.1905, 0.7189], ["O", 0.358, 0.6746, 0.961], ["O", 0.3148, 0.5107, 0.665], ["Si", 0.3222, 0.5318, 0.6316], ["Si", 0.4477, 0.709, 0.7817], ["O", 0.0632, 0.1236, 0.7499], ["N", 0.3198, 0.2075, 0.9611], ["Si", 0.0346, 0.7442, 0.7522], ["O", 0.9535, 0.7119, 0.672], ["Ga", 0.1263, 0.9115, 0.8137], ["Si", 0.4453, 0.3426, 0.8443], ["Si", 0.1344, 0.992, 0.6352], ["Si", 0.4704, 0.2284, 0.9471], ["Si", 0.0682, 0.5921, 0.8356], ["Ga", 0.4639, 0.1725, 0.6363], ["O", 0.5903, 0.39, 0.941], ["O", 0.1312, 0.7634, 0.8331], ["O", 0.4407, 0.149, 0.7778], ["O", 0.894, 0.8469, 0.9059], ["Si", 0.9936, 0.3196, 0.9483], ["O", 0.2891, 0.6443, 0.7716], ["Si", 0.3025, 0.1312, 0.8952], ["Si", 0.8915, 0.3689, 0.7025], ["O", 0.8183, 0.4116, 0.7285]]}, "structure_after_r2scan": {"lattice_angstrom": [[9.567, 5.524, 0.0], [-9.567, 5.524, 0.0], [0.0, 0.0, 48.145]], "sites_fractional": [["Ga", 0.9865, 0.4936, 0.5851], ["Ga", 0.1578, 0.8342, 0.5839], ["Ga", 0.9979, 0.0042, 0.5835], ["Ga", 0.1721, 0.3399, 0.581], ["Ga", 0.3255, 0.67, 0.5826], ["Ga", 0.322, 0.1656, 0.5842], ["Ga", 0.5013, 0.5131, 0.5822], ["Ga", 0.6737, 0.8412, 0.586], ["Ga", 0.4999, 0.0036, 0.5764], ["Ga", 0.6628, 0.3346, 0.5845], ["Ga", 0.832, 0.6674, 0.5819], ["Ga", 0.8333, 0.1692, 0.5839], ["N", 0.1554, 0.6658, 0.5709], ["N", 0.3293, 0.9989, 0.5696], ["N", 0.1636, 0.169, 0.5685], ["N", 0.3372, 0.5103, 0.5679], ["N", 0.5008, 0.8349, 0.571], ["N", 0.4943, 0.3373, 0.5719], ["N", 0.6672, 0.6745, 0.5697], ["N", 0.832, 0.0041, 0.5697], ["N", 0.6677, 0.1692, 0.5687], ["N", 0.8267, 0.4958, 0.5687], ["N", 0.9972, 0.8378, 0.5688], ["N", 0.9987, 0.3357, 0.5697], ["Ga", 0.1637, 0.666, 0.5298], ["Ga", 0.3309, 0.9994, 0.5285], ["Ga", 0.1658, 0.1665, 0.5287], ["Ga", 0.334, 0.501, 0.5282], ["Ga", 0.5009, 0.8318, 0.5291], ["Ga", 0.4994, 0.3339, 0.53], ["Ga", 0.6672, 0.6681, 0.5292], ["Ga", 0.8335, 0.0006, 0.5294], ["Ga", 0.6692, 0.1688, 0.5283], ["Ga", 0.833, 0.4992, 0.529], ["Ga", 0.9995, 0.8342, 0.529], ["Ga", 0.9996, 0.334, 0.5293], ["N", 0.0, 0.5, 0.5155], ["N", 0.1667, 0.8333, 0.5155], ["N", 0.0, 0.0, 0.5155], ["N", 0.1667, 0.3333, 0.5155], ["N", 0.3333, 0.6667, 0.5155], ["N", 0.3333, 0.1667, 0.5155], ["N", 0.5, 0.5, 0.5155], ["N", 0.6667, 0.8333, 0.5155], ["N", 0.5, 0.0, 0.5155], ["N", 0.6667, 0.3333, 0.5155], ["N", 0.8333, 0.6667, 0.5155], ["N", 0.8333, 0.1667, 0.5155], ["Ga", 0.0, 0.5, 0.4749], ["Ga", 0.1667, 0.8333, 0.4749], ["Ga", 0.0, 0.0, 0.4749], ["Ga", 0.1667, 0.3333, 0.4749], ["Ga", 0.3333, 0.6667, 0.4749], ["Ga", 0.3333, 0.1667, 0.4749], ["Ga", 0.5, 0.5, 0.4749], ["Ga", 0.6667, 0.8333, 0.4749], ["Ga", 0.5, 0.0, 0.4749], ["Ga", 0.6667, 0.3333, 0.4749], ["Ga", 0.8333, 0.6667, 0.4749], ["Ga", 0.8333, 0.1667, 0.4749], ["N", 0.1667, 0.6667, 0.4616], ["N", 0.3333, 1.0, 0.4616], ["N", 0.1667, 0.1667, 0.4616], ["N", 0.3333, 0.5, 0.4616], ["N", 0.5, 0.8333, 0.4616], ["N", 0.5, 0.3333, 0.4616], ["N", 0.6667, 0.6667, 0.4616], ["N", 0.8333, 1.0, 0.4616], ["N", 0.6667, 0.1667, 0.4616], ["N", 0.8333, 0.5, 0.4616], ["N", 0.0, 0.8333, 0.4616], ["N", 1.0, 0.3333, 0.4616], ["Ga", 0.1667, 0.6667, 0.4209], ["Ga", 0.3333, 1.0, 0.4209], ["Ga", 0.1667, 0.1667, 0.4209], ["Ga", 0.3333, 0.5, 0.4209], ["Ga", 0.5, 0.8333, 0.4209], ["Ga", 0.5, 0.3333, 0.4209], ["Ga", 0.6667, 0.6667, 0.4209], ["Ga", 0.8333, 1.0, 0.4209], ["Ga", 0.6667, 0.1667, 0.4209], ["Ga", 0.8333, 0.5, 0.4209], ["Ga", 0.0, 0.8333, 0.4209], ["Ga", 1.0, 0.3333, 0.4209], ["N", 0.0, 0.5, 0.4076], ["N", 0.1667, 0.8333, 0.4076], ["N", 0.0, 0.0, 0.4076], ["N", 0.1667, 0.3333, 0.4076], ["N", 0.3333, 0.6667, 0.4076], ["N", 0.3333, 0.1667, 0.4076], ["N", 0.5, 0.5, 0.4076], ["N", 0.6667, 0.8333, 0.4076], ["N", 0.5, 0.0, 0.4076], ["N", 0.6667, 0.3333, 0.4076], ["N", 0.8333, 0.6667, 0.4076], ["N", 0.8333, 0.1667, 0.4076], ["Ga", 0.0, 0.5, 0.367], ["Ga", 0.1667, 0.8333, 0.367], ["Ga", 0.0, 0.0, 0.367], ["Ga", 0.1667, 0.3333, 0.367], ["Ga", 0.3333, 0.6667, 0.367], ["Ga", 0.3333, 0.1667, 0.367], ["Ga", 0.5, 0.5, 0.367], ["Ga", 0.6667, 0.8333, 0.367], ["Ga", 0.5, 0.0, 0.367], ["Ga", 0.6667, 0.3333, 0.367], ["Ga", 0.8333, 0.6667, 0.367], ["Ga", 0.8333, 0.1667, 0.367], ["N", 0.1667, 0.6667, 0.3537], ["N", 0.3333, 1.0, 0.3537], ["N", 0.1667, 0.1667, 0.3537], ["N", 0.3333, 0.5, 0.3537], ["N", 0.5, 0.8333, 0.3537], ["N", 0.5, 0.3333, 0.3537], ["N", 0.6667, 0.6667, 0.3537], ["N", 0.8333, 1.0, 0.3537], ["N", 0.6667, 0.1667, 0.3537], ["N", 0.8333, 0.5, 0.3537], ["N", 0.0, 0.8333, 0.3537], ["N", 1.0, 0.3333, 0.3537], ["H", 0.3333, 1.0, 0.3325], ["H", 0.1667, 0.1667, 0.3325], ["H", 0.3333, 0.5, 0.3325], ["H", 0.5, 0.8333, 0.3325], ["H", 0.6667, 0.6667, 0.3325], ["H", 0.6667, 0.1667, 0.3325], ["H", 0.8333, 0.5, 0.3325], ["H", 0.0, 0.8333, 0.3325], ["H", 1.0, 0.3333, 0.3325], ["Ga", 0.0002, 0.494, 0.9991], ["Ga", 0.1744, 0.8301, 0.9974], ["Ga", 0.0058, 0.0017, 0.9983], ["Ga", 0.1692, 0.3313, 0.9983], ["Ga", 0.3406, 0.6659, 0.0006], ["Ga", 0.3309, 0.1702, 0.9994], ["Ga", 0.5069, 0.5035, 0.0021], ["Ga", 0.6653, 0.8307, 0.0065], ["Ga", 0.5059, 0.012, 0.999], ["Ga", 0.6567, 0.3182, 0.0], ["Ga", 0.839, 0.6725, 0.9978], ["Ga", 0.8316, 0.1619, 0.0004], ["N", 0.1675, 0.6621, 0.012], ["N", 0.3323, 0.9997, 0.012], ["N", 0.1655, 0.1681, 0.0141], ["N", 0.3341, 0.4971, 0.013], ["N", 0.5003, 0.8317, 0.0151], ["N", 0.5009, 0.3351, 0.0142], ["N", 0.6769, 0.6699, 0.0149], ["N", 0.8365, 0.9964, 0.013], ["N", 0.6718, 0.1641, 0.0156], ["N", 0.8306, 0.4961, 0.0095], ["N", 0.0093, 0.8347, 0.0116], ["N", 0.0028, 0.3317, 0.013], ["Ga", 0.1665, 0.6665, 0.0533], ["Ga", 0.3328, 0.9997, 0.053], ["Ga", 0.1668, 0.1675, 0.0538], ["Ga", 0.3323, 0.4988, 0.0537], ["Ga", 0.4989, 0.8335, 0.0549], ["Ga", 0.4997, 0.3329, 0.0541], ["Ga", 0.6685, 0.6663, 0.055], ["Ga", 0.8355, 0.0011, 0.0541], ["Ga", 0.6669, 0.1658, 0.0548], ["Ga", 0.8325, 0.4992, 0.0526], ["Ga", 0.0021, 0.8342, 0.0528], ["Ga", 0.0011, 0.3333, 0.0535], ["N", 0.0, 0.5, 0.0672], ["N", 0.1667, 0.8333, 0.0672], ["N", 0.0, 0.0, 0.0672], ["N", 0.1667, 0.3333, 0.0672], ["N", 0.3333, 0.6667, 0.0672], ["N", 0.3333, 0.1667, 0.0672], ["N", 0.5, 0.5, 0.0672], ["N", 0.6667, 0.8333, 0.0672], ["N", 0.5, 0.0, 0.0672], ["N", 0.6667, 0.3333, 0.0672], ["N", 0.8333, 0.6667, 0.0672], ["N", 0.8333, 0.1667, 0.0672], ["Ga", 0.0, 0.5, 0.1079], ["Ga", 0.1667, 0.8333, 0.1079], ["Ga", 0.0, 0.0, 0.1079], ["Ga", 0.1667, 0.3333, 0.1079], ["Ga", 0.3333, 0.6667, 0.1079], ["Ga", 0.3333, 0.1667, 0.1079], ["Ga", 0.5, 0.5, 0.1079], ["Ga", 0.6667, 0.8333, 0.1079], ["Ga", 0.5, 0.0, 0.1079], ["Ga", 0.6667, 0.3333, 0.1079], ["Ga", 0.8333, 0.6667, 0.1079], ["Ga", 0.8333, 0.1667, 0.1079], ["N", 0.1667, 0.6667, 0.1212], ["N", 0.3333, 1.0, 0.1212], ["N", 0.1667, 0.1667, 0.1212], ["N", 0.3333, 0.5, 0.1212], ["N", 0.5, 0.8333, 0.1212], ["N", 0.5, 0.3333, 0.1212], ["N", 0.6667, 0.6667, 0.1212], ["N", 0.8333, 1.0, 0.1212], ["N", 0.6667, 0.1667, 0.1212], ["N", 0.8333, 0.5, 0.1212], ["N", 0.0, 0.8333, 0.1212], ["N", 1.0, 0.3333, 0.1212], ["Ga", 0.1667, 0.6667, 0.1618], ["Ga", 0.3333, 1.0, 0.1618], ["Ga", 0.1667, 0.1667, 0.1618], ["Ga", 0.3333, 0.5, 0.1618], ["Ga", 0.5, 0.8333, 0.1618], ["Ga", 0.5, 0.3333, 0.1618], ["Ga", 0.6667, 0.6667, 0.1618], ["Ga", 0.8333, 1.0, 0.1618], ["Ga", 0.6667, 0.1667, 0.1618], ["Ga", 0.8333, 0.5, 0.1618], ["Ga", 0.0, 0.8333, 0.1618], ["Ga", 1.0, 0.3333, 0.1618], ["N", 0.0, 0.5, 0.1751], ["N", 0.1667, 0.8333, 0.1751], ["N", 0.0, 0.0, 0.1751], ["N", 0.1667, 0.3333, 0.1751], ["N", 0.3333, 0.6667, 0.1751], ["N", 0.3333, 0.1667, 0.1751], ["N", 0.5, 0.5, 0.1751], ["N", 0.6667, 0.8333, 0.1751], ["N", 0.5, 0.0, 0.1751], ["N", 0.6667, 0.3333, 0.1751], ["N", 0.8333, 0.6667, 0.1751], ["N", 0.8333, 0.1667, 0.1751], ["Ga", 0.0, 0.5, 0.2158], ["Ga", 0.1667, 0.8333, 0.2158], ["Ga", 0.0, 0.0, 0.2158], ["Ga", 0.1667, 0.3333, 0.2158], ["Ga", 0.3333, 0.6667, 0.2158], ["Ga", 0.3333, 0.1667, 0.2158], ["Ga", 0.5, 0.5, 0.2158], ["Ga", 0.6667, 0.8333, 0.2158], ["Ga", 0.5, 0.0, 0.2158], ["Ga", 0.6667, 0.3333, 0.2158], ["Ga", 0.8333, 0.6667, 0.2158], ["Ga", 0.8333, 0.1667, 0.2158], ["N", 0.1667, 0.6667, 0.2291], ["N", 0.3333, 1.0, 0.2291], ["N", 0.1667, 0.1667, 0.2291], ["N", 0.3333, 0.5, 0.2291], ["N", 0.5, 0.8333, 0.2291], ["N", 0.5, 0.3333, 0.2291], ["N", 0.6667, 0.6667, 0.2291], ["N", 0.8333, 1.0, 0.2291], ["N", 0.6667, 0.1667, 0.2291], ["N", 0.8333, 0.5, 0.2291], ["N", 0.0, 0.8333, 0.2291], ["N", 1.0, 0.3333, 0.2291], ["H", 0.3333, 1.0, 0.2503], ["H", 0.1667, 0.1667, 0.2503], ["H", 0.3333, 0.5, 0.2503], ["H", 0.5, 0.8333, 0.2503], ["H", 0.6667, 0.6667, 0.2503], ["H", 0.6667, 0.1667, 0.2503], ["H", 0.8333, 0.5, 0.2503], ["H", 0.0, 0.8333, 0.2503], ["H", 1.0, 0.3333, 0.2503], ["O", 0.4936, 0.0433, 0.8715], ["N", 0.7691, 0.3079, 0.6753], ["N", 0.1573, 0.5136, 0.8193], ["O", 0.8852, 0.0435, 0.6712], ["Si", 0.1261, 0.5273, 0.784], ["O", 0.5438, 0.8675, 0.7777], ["Si", 0.7889, 0.3029, 0.6393], ["Si", 0.1682, 0.6551, 0.708], ["N", 0.4295, 0.1375, 0.9167], ["Si", 0.8608, 0.0216, 0.6374], ["Si", 0.4711, 0.4927, 0.7401], ["O", 0.1314, 0.2052, 0.6999], ["Ga", 0.8664, 0.959, 0.8351], ["N", 0.294, 0.1168, 0.6221], ["N", 0.3636, 0.3926, 0.8212], ["N", 0.003, 0.0169, 0.6231], ["N", 0.5729, 0.419, 0.747], ["N", 0.3641, 0.7688, 0.8619], ["O", 0.212, 0.7934, 0.9573], ["N", 0.2042, 0.3759, 0.6186], ["O", 0.6986, 0.6222, 0.92], ["O", 0.2161, 0.9648, 0.8813], ["N", 0.225, 0.5977, 0.914], ["O", 0.0364, 0.6124, 0.785], ["Ga", 0.8545, 0.5654, 0.7999], ["O", 0.8704, 0.9998, 0.8745], ["O", 0.4169, 0.8828, 0.9171], ["Ga", 0.2935, 0.5055, 0.9358], ["O", 0.7571, 0.5918, 0.7091], ["Si", 0.078, 0.8354, 0.6894], ["Si", 0.7454, 0.5009, 0.7362], ["Si", 0.5044, 0.0447, 0.9043], ["O", 0.6279, 0.7628, 0.8805], ["Ga", 0.9329, 0.206, 0.7541], ["O", 0.8577, 0.6202, 0.7584], ["O", 0.8721, 0.7265, 0.9612], ["N", 0.6428, 0.2764, 0.6218], ["O", 0.751, 0.9569, 0.9235], ["O", 0.3256, 0.0058, 0.8235], ["N", 0.0313, 0.9648, 0.8389], ["N", 0.7099, 0.8678, 0.6259], ["O", 0.0483, 0.3804, 0.7687], ["Si", 0.6647, 0.9994, 0.7966], ["Si", 0.1207, 0.9909, 0.747], ["O", 0.1997, 0.7907, 0.69], ["O", 0.3061, 0.6601, 0.6205], ["Si", 0.8636, 0.7086, 0.928], ["O", 0.5214, 0.7506, 0.6681], ["O", 0.7226, 0.6092, 0.8061], ["O", 0.9601, 0.6493, 0.9173], ["O", 0.3144, 0.5191, 0.8654], ["Ga", 0.0941, 0.6273, 0.932], ["Si", 0.6233, 0.5375, 0.6891], ["Ga", 0.5357, 0.8108, 0.8459], ["O", 0.562, 0.3715, 0.6824], ["N", 0.4559, 0.6587, 0.8168], ["O", 0.9385, 0.2528, 0.9168], ["N", 0.4271, 0.4834, 0.9174], ["Si", 0.611, 0.7208, 0.6446], ["Si", 0.9824, 0.187, 0.6898], ["N", 0.0402, 0.8522, 0.7243], ["N", 0.9063, 0.227, 0.7165], ["O", 0.5238, 0.271, 0.8268], ["N", 0.2749, 0.1241, 0.7345], ["Si", 0.4739, 0.1273, 0.8091], ["Si", 0.562, 0.514, 0.9379], ["Ga", 0.4656, 0.2121, 0.7438], ["Ga", 0.5411, 0.542, 0.8061], ["Ga", 0.0497, 0.9914, 0.8789], ["O", 0.115, 0.8352, 0.6221], ["O", 0.9001, 0.5038, 0.8305], ["O", 0.5623, 0.4811, 0.8593], ["Ga", 0.5018, 0.5607, 0.8837], ["O", 0.3025, 0.3815, 0.7412], ["N", 0.9451, 0.459, 0.6263], ["N", 0.1621, 0.1263, 0.9103], ["O", 0.6621, 0.1284, 0.9161], ["N", 0.8508, 0.1763, 0.6248], ["Ga", 0.3164, 0.9076, 0.8567], ["O", 0.4993, 0.9348, 0.9658], ["O", 0.4864, 0.1111, 0.6691], ["O", 0.8149, 0.6362, 0.6181], ["N", 0.697, 0.9276, 0.8253], ["O", 0.0922, 0.5651, 0.869], ["N", 0.5033, 0.5643, 0.7075], ["Ga", 0.0389, 0.3443, 0.6337], ["Si", 0.7718, 0.8808, 0.8966], ["Si", 0.2022, 0.2237, 0.73], ["O", 0.1258, 0.6773, 0.7389], ["O", 0.3134, 0.6514, 0.709], ["O", 0.3482, 0.23, 0.8687], ["Si", 0.7885, 0.1187, 0.9295], ["O", 0.5027, 0.6056, 0.7665], ["O", 0.1341, 0.974, 0.6693], ["Si", 0.3724, 0.8195, 0.9481], ["O", 0.8023, 0.0936, 0.7789], ["O", 0.0344, 0.513, 0.6972], ["N", 0.8431, 0.1818, 0.9624], ["O", 0.4933, 0.5878, 0.6221], ["Si", 0.2514, 0.6219, 0.8791], ["O", 0.5908, 0.0804, 0.8106], ["O", 0.0313, 0.0418, 0.9614], ["O", 0.543, 0.5715, 0.9671], ["O", 0.0146, 0.4715, 0.9586], ["O", 0.0216, 0.3168, 0.67], ["O", 0.6679, 0.6334, 0.6617], ["N", 0.1546, 0.3269, 0.9556], ["Si", 0.5962, 0.2402, 0.6877], ["Si", 0.3049, 0.5082, 0.8297], ["Si", 0.4119, 0.6233, 0.6886], ["N", 0.0919, 0.8825, 0.7752], ["Si", 0.164, 0.164, 0.9448], ["O", 0.549, 0.1879, 0.9719], ["Ga", 0.9538, 0.6426, 0.6384], ["O", 0.5737, 0.1868, 0.719], ["O", 0.3559, 0.6688, 0.9613], ["O", 0.3143, 0.51, 0.6652], ["Si", 0.3227, 0.5311, 0.6319], ["Si", 0.444, 0.7028, 0.7824], ["O", 0.0609, 0.1179, 0.7503], ["N", 0.3184, 0.2021, 0.9611], ["Si", 0.0329, 0.738, 0.7529], ["O", 0.9534, 0.708, 0.6723], ["Ga", 0.1264, 0.9062, 0.814], ["Si", 0.4443, 0.3354, 0.8445], ["Si", 0.1352, 0.9895, 0.6357], ["Si", 0.4699, 0.224, 0.9473], ["Si", 0.0665, 0.5874, 0.8367], ["Ga", 0.4644, 0.1728, 0.6369], ["O", 0.5912, 0.387, 0.9433], ["O", 0.131, 0.7589, 0.834], ["O", 0.4454, 0.1421, 0.7779], ["O", 0.8946, 0.8406, 0.9063], ["Si", 0.9928, 0.3145, 0.9483], ["O", 0.2851, 0.6364, 0.7725], ["Si", 0.3015, 0.1258, 0.8953], ["Si", 0.8898, 0.3647, 0.7034], ["O", 0.8167, 0.4073, 0.7292]]}, "definitions": "The barrier for holes is the channel's valence edge less the insulator's, and that for electrons is the insulator's conduction edge less the channel's. By our own rule, the glass's valence edge passes over one filled level for every 20 anions, which in oxides usually puts it 0.2 to 0.7 eV under the highest, and with nitrogen can put it further. Its conduction edge passes over up to as many empty levels that are spread over fewer than ten atoms.", "run_times": ["r²SCAN and HSE06 on the channel's crystal (4 atoms): 11 s on 16 vCPUs (Intel Xeon).", "melt, quench and vibrations of the glass with PET-MAD, 6 runs (123 atoms): 2,145 to 3,449 s each on 4 vCPUs (AMD EPYC).", "r²SCAN relaxation of the glass in the DFT code, 6 runs (123 atoms): 153 to 529 s each on 16 vCPUs (AMD EPYC, Intel Xeon).", "levels of the glass in the DFT code, once with HSE06 and twice with dielectric-dependent PBE0, 6 runs (123 atoms): 252 to 461 s each on 16 vCPUs (AMD EPYC, Intel Xeon).", "melt and quench of the insulator on the channel with PET-MAD, 10 runs (306 atoms): 658 to 2,105 s each on 16 vCPUs (AMD EPYC, Intel Xeon).", "r²SCAN relaxation of the stack in the DFT code, 10 runs (396 atoms): 363 to 963 s each on 16 vCPUs (AMD EPYC, Intel Xeon)."]}